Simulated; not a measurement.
{"formula": "CaLa5Se8", "space_group": "I-4", "property": "Bader charges", "method": {"name": "r²SCAN+rVV10, with Bader's analysis of the density", "program": "our DFT code", "known_error": "In our tests on over 100 crystals, our DFT code's and VASP's mean charges of an element differed by 0.01 e in the median, and by about 0.3 e at most, in perchlorates, where our DFT code's match a calculation with all the electrons."}, "notes": ["A Bader charge is not an oxidation state: in a salt it's usually smaller, and in an alloy it also counts how the atoms share the space.", "Our own script averages the atoms' charges, and gives any maximum of the density on a bond between two like atoms of a non-metal or metalloid to those atoms.", "Electrons between the atoms, as in an electride, count as an atom's unless the density has a maximum there."], "values": {"mean_charges_e": {"Ca": 1.5, "La": 1.76, "Se": -1.29}, "mean_basin_volumes_Å3": {"Ca": 14.1, "La": 21.5, "Se": 30.9}}, "structure": {"cell": {"a": 9.025, "c": 9.063}, "sites": [["Ca", "2a", 0, 0, 0], ["La", "2c", 0, 0.5, 0.25], ["La", "8g", 0.1273, 0.2493, 0.6292], ["Se", "8g", 0.0709, 0.3207, 0.9528], ["Se", "8g", 0.0764, 0.1759, 0.3051]], "relaxed_in": "r²SCAN+rVV10", "starting_structure": "a calculated one from the Alexandria database"}, "ground_state": {"method": "r²SCAN+rVV10", "program": "our DFT code", "energy_above_hull_meV_per_atom": 7, "magnetic_order": "none"}, "notes_on_the_results": {"notes": ["The remaining notes are on the crystal's structure and ground state.", "The ground state's Fermi level lies about 0.4 eV above a gap of about 2.0 eV, with 1 electron between them for every 14 atoms."]}, "run_times": {"this_property": ["Our DFT code, r²SCAN+rVV10 single point with Bader charges (14 atoms, 256 k-points): 26 s on 16 vCPUs (AMD EPYC)."]}}